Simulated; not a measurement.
{"formula": "BaGeIrO6", "space_group": "P312", "property": "infrared spectrum", "method": {"name": "r²SCAN, from the harmonic vibrations at Γ and the Born charges, with those charges from Berry phases, and with the electronic permittivity in HSE06", "program": "dft", "known_error": "In our tests of r²SCAN on 200 measured infrared and Raman lines of 41 crystals, half of the frequencies were within 1.6% and nine in ten within 7%, soft ones worst, but no intensity was compared with a measurement; none of those tests was on a magnet."}, "notes": ["In our tests HSE06's electronic permittivity was 5% below the measured one in MnO, and 7 to 25% below PBEsol+U's in four oxides.", "By symmetry, the optical modes are 3A1, seen in Raman spectra alone; 5A2, seen in infrared spectra alone; and 8E, seen in both Raman and infrared spectra.", "Only a few kinds of bond are examined in naming a mode's motion, so it may also stretch others.", "The magnetic order has less symmetry than the atoms, and the modes are averaged over its domains, so any splitting that it causes is left out.", "The lines are at their harmonic, transverse frequencies. Stability away from Γ wasn't calculated. Intensities are areas, averaged over directions and for a mole of the formula as it's written. A relative one has the largest as 100, and is null where symmetry forbids the line. Brackets give the direction of the field that is absorbed. Only the main shares of the kinetic energy are given.", "The values leave out spin–orbit coupling.", "The remaining notes are on the crystal's structure and ground state.", "The magnetic orders were compared without spin–orbit coupling, which is strong on Ir, and can change which is lowest.", "r²SCAN can choose the wrong magnetic order, or give one to a crystal that really has none."], "caution": "The crystal's structure or ground state is in some doubt; see the notes after the results.", "structure": {"cell": {"a": 5.109, "c": 5.809}, "sites": [["Ba", "1a", 0, 0, 0], ["Ge", "1d", "1/3", "2/3", 0.5], ["Ir", "1f", "2/3", "1/3", 0.5], ["O", "6l", 0.0039, 0.3833, 0.6831]], "relaxed_in": "r²SCAN", "starting_structure": "a calculated one from the Alexandria database"}, "values": {"infrared_active_lines": 13, "strongest_line_cm-1": 496, "its_intensity_km_per_mol": 3677, "total_intensity_km_per_mol": 7363, "highest_polar_longitudinal_frequency_cm-1": 710, "lines": [{"frequency_cm-1": 88, "symmetry": "E (⊥ c)", "relative_intensity": 4, "raman_active": true, "kinetic_energy": "Ba 72%"}, {"frequency_cm-1": 118, "symmetry": "A2 (∥ c)", "relative_intensity": 4, "raman_active": false, "kinetic_energy": "Ba 67%, O 18%"}, {"frequency_cm-1": 146, "symmetry": "A2 (∥ c)", "relative_intensity": 0, "raman_active": false, "kinetic_energy": "Ge 60%, Ir 34%"}, {"frequency_cm-1": 217, "symmetry": "E (⊥ c)", "relative_intensity": 1, "raman_active": true, "kinetic_energy": "O 97%"}, {"frequency_cm-1": 254, "symmetry": "A2 (∥ c)", "relative_intensity": 0, "raman_active": false, "kinetic_energy": "O 85%"}, {"frequency_cm-1": 288, "symmetry": "E (⊥ c)", "relative_intensity": 43, "raman_active": true, "kinetic_energy": "Ge 64%, O 30%"}, {"frequency_cm-1": 299, "symmetry": "A1", "relative_intensity": null, "raman_active": true, "kinetic_energy": "O 100%"}, {"frequency_cm-1": 314, "symmetry": "E (⊥ c)", "relative_intensity": 8, "raman_active": true, "kinetic_energy": "O 64%, Ir 27%"}, {"frequency_cm-1": 446, "symmetry": "E (⊥ c)", "relative_intensity": 7, "raman_active": true, "kinetic_energy": "O 97%", "motion": "stretches Ge–O"}, {"frequency_cm-1": 496, "symmetry": "E (⊥ c)", "relative_intensity": 100, "raman_active": true, "kinetic_energy": "O 89%", "motion": "stretches Ge–O and Ir–O"}, {"frequency_cm-1": 503, "symmetry": "A2 (∥ c)", "relative_intensity": 5, "raman_active": false, "kinetic_energy": "O 86%", "motion": "stretches Ge–O"}, {"frequency_cm-1": 580, "symmetry": "E (⊥ c)", "relative_intensity": 1, "raman_active": true, "kinetic_energy": "O 99%", "motion": "stretches Ir–O"}, {"frequency_cm-1": 629, "symmetry": "A1", "relative_intensity": null, "raman_active": true, "kinetic_energy": "O 100%", "motion": "stretches Ge–O"}, {"frequency_cm-1": 645, "symmetry": "A2 (∥ c)", "relative_intensity": 19, "raman_active": false, "kinetic_energy": "O 87%", "motion": "stretches Ir–O"}, {"frequency_cm-1": 663, "symmetry": "E (⊥ c)", "relative_intensity": 6, "raman_active": true, "kinetic_energy": "O 96%", "motion": "stretches Ir–O and Ge–O"}, {"frequency_cm-1": 730, "symmetry": "A1", "relative_intensity": null, "raman_active": true, "kinetic_energy": "O 100%", "motion": "stretches Ir–O"}]}, "ground_state": {"method": "r²SCAN", "program": "dft", "energy_above_hull_meV_per_atom": 22, "magnetic_order": "antiferromagnetic", "kind_of_order_is_decided_in_this_method": false}, "notes_on_the_results": {"notes": ["The Born charges, as means over directions and each element's atoms, are 3.01 for Ba, 4.36 for Ge, 4.82 for Ir and −2.03 for O. A line's dipole needn't follow from the mean Born charges, since their principal values run from 2.41 to 4.21 for Ba, from 0.85 to 6.12 for Ge, from 3.33 to 5.57 for Ir and from −3.48 to −0.99 for O.", "The remaining notes are on the crystal's structure and ground state.", "The magnetic order is undecided, since the states that were compared may fill their orbitals differently.", "Without a U, the gap in r²SCAN of a compound with moments on an open d shell can be several times too narrow."]}, "run_times": {"this_property": ["r²SCAN finite-difference Γ-point phonons with their ground state (18 atoms, 150 k-points, spin-polarised): 16 min on 16 vCPUs (Intel Xeon).", "r²SCAN single point with Berry-phase polarisation, 28 runs (18 atoms, 280 k-points, spin-polarised): 37 s to 2.0 min each on 16 vCPUs (Intel Xeon), summing to 37 min.", "HSE06 single point (18 atoms, 36 k-points, spin-polarised): 69 s on 16 vCPUs (Intel Xeon).", "HSE06 DFPT permittivity and Born charges with their ground state (18 atoms, 36 k-points, further k-points of its own for the field's response, spin-polarised): 9.6 min on 32 vCPUs (Intel Xeon).", "Together these used 20 vCPU-hours."]}}